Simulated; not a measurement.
{"formula": "MnIr", "space_group": "P4/mmm", "property": "surface energy and work function", "of": {"face": "(0 0 1)", "termination": "half a plane of Mn, with Ir at 1.81 Å beneath it as cut"}, "method": {"name": "r²SCAN on a slab", "program": "dft", "known_error": "In our r²SCAN tests on four faces of Fe and Ni, work functions were 0.25 to 1.0 eV too low, and Fe's mean surface energy matched measurement; other magnets' are untested."}, "notes": ["The slab was started in the crystal's magnetic order, and no other was tried at the face.", "The surface stress is rough: in our test on one face of a metal, it went from 0.8 to 1.9 N/m with the mesh and the thickness.", "The moments are sizes, for each element's outermost atoms, however deep those lie. Each is within a sphere whose radius is about 0.4 of its atom's shortest bond, so a change in that bond at the face changes the value by that alone.", "The cut leaves half of one plane on each side, and a face that ends in a whole plane can have very different values.", "The cut breaks 53.3 Mn–Ir (2.65 Å) and 13.3 Mn–Mn (2.74 Å) bonds per nm², for the two new faces together.", "The slab is bare and stoichiometric. A learned potential (PET-OMat) chose its cut and starting positions, from which r²SCAN relaxed it. A reconstruction may have been missed, and no other thickness was tried.", "The values leave out spin–orbit coupling.", "The remaining notes are on the crystal's structure and ground state.", "r²SCAN can give a metal moments that are too large, or that the real one lacks, and can choose the wrong order.", "r²SCAN's large moments on Mn made several metals' volumes over 5% too large in our tests."], "structure": {"cell": {"a": 2.739, "c": 3.613}, "sites": [["Mn", "1a", 0, 0, 0], ["Ir", "1d", 0.5, 0.5, 0.5]], "relaxed_in": "r²SCAN", "starting_structure": "a measured one from the Crystallography Open Database", "slab": {"atoms": 24, "thickness_A": 10.8, "surface_cell": {"a": 5.48, "b": 5.48, "gamma": 90.0}}}, "values": {"surface_energy_J_per_m2": 2.96, "work_function_eV": 3.91, "tensile_surface_stress_averaged_over_directions_N_per_m": 0.1, "outer_atoms_move_out_from_slab_middle_A": {"Mn": -0.21}, "moment_within_spheres_of_topmost_atoms_μB": {"Mn": 3.98}, "their_moment_within_spheres_in_the_crystal_μB": {"Mn": 3.42}}, "ground_state": {"method": "r²SCAN", "program": "dft", "energy_above_hull_meV_per_atom": 0, "magnetic_order": "antiferromagnetic"}, "notes_on_the_results": {"notes": ["Another cut of this face gives 2.76 J/m², as the mean of its two sides."]}, "run_times": {"this_property": ["The learned potential PET-OMat, first guess at the structure, which DFT may not use (4 atoms): 22 s on 4 vCPUs (Intel Xeon).", "The learned potential PET-OMat, screening and relaxations of candidate slabs, 3 runs (at most 96 atoms): from 29 s (1 face) to 87 s (12 faces) on 16 vCPUs, summing to 2.4 min.", "r²SCAN relaxation in a fixed cell, 5 runs (spin-polarised, cell with vacuum): from 92 s (20 atoms, 49 k-points, 5 steps) to 3.6 min (32 atoms, 35 k-points, 5 steps) on 16 vCPUs, summing to 13 min.", "r²SCAN single point, 7 runs (spin-polarised): from 13 s (8 atoms, 1,800 k-points) to 2.1 min (32 atoms, 80 k-points, cell with vacuum) on 16 vCPUs (AMD EPYC), summing to 8.0 min.", "r²SCAN single point, 3 runs (4 atoms, spin-polarised): from 29 s (3,528 k-points) to 80 s (3,630 k-points) on 4 vCPUs (AMD EPYC), summing to 3.1 min.", "Together these used 6.4 vCPU-hours.", "These runs were for 5 cuts of its faces together."]}}